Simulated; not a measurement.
{"formula": "Tl2PaF7", "space_group": "C2/c", "property": "phonon spectrum", "method": {"name": "harmonic phonons by finite displacements in r²SCAN", "program": "Our DFT code for the forces and phonopy 4.13 for the dynamical matrices, with our own scripts for the force constants, their interpolation and the sums", "known_error": "In our tests of r²SCAN, 11 of 136 crystals with a measured structure had an imaginary mode, and in 7 crystals whose lowest mode was at 20i to 73i cm⁻¹, VASP's lay within 9 cm⁻¹ of it. Those tests had phonopy's usual interpolation, and not this one, which hasn't been tested against measurement. It's least sure for the softest sound waves, which it can make too stiff or too soft, above all in layers, chains or molecules."}, "notes": ["The LO–TO splitting is from Born charges and ε∞ found by perturbation theory in our DFT code with r²SCAN.", "The zone's boundary is listed only where a wave doubles the cell.", "A negative frequency is an imaginary one.", "Wavevectors q are in the reciprocal axes of the conventional cell.", "The vibrations are calculated without spin–orbit coupling, which can shift them with such heavy atoms.", "The remaining notes are on the crystal's structure and ground state.", "Few compounds of Pa have been made, so a missing competing phase is likelier than usual.", "Where empty 5f levels set the gap, that in r²SCAN can be far narrower than a hybrid functional's, and we haven't tested it against measurement.", "With spin–orbit coupling a gap in r²SCAN is usually too narrow, so it needn't be nearer the real one than the gap without."], "caution": "Some of these results are doubtful; see the notes after them.", "structure": {"cell": {"a": 14.181, "b": 6.98, "c": 8.171, "beta": 124.7}, "sites": [["Tl", "8f", 0.1706, 0.0077, 0.1021], ["Pa", "4e", 0, 0.4751, 0.25], ["F", "4e", 0, 0.1565, 0.25], ["F", "8f", 0.0718, 0.3717, 0.0777], ["F", "8f", 0.1098, 0.2856, 0.7915], ["F", "8f", 0.1711, 0.3819, 0.4861]], "relaxed_in": "r²SCAN", "starting_structure": "a calculated one from the Alexandria database"}, "values": {"has_imaginary_modes": null, "highest_frequency_cm-1": 536, "optical_frequencies_at_gamma_cm-1": [29, 34, 36, 36, 38, 40, 43, 47, 48, 50, 51, 61, 63, 69, 76, 93, 93, 100, 102, 113, 125, 141, 160, 162, 169, 170, 173, 180, 183, 188, 195, 224, 229, 229, 231, 245, 249, 273, 276, 286, 289, 306, 317, 335, 337, 342, 350, 351, 370, 371, 374, 377, 380, 386, 403, 519, 535], "frequencies_at_zone_boundary_cm-1": {"q = (1, 0, 0)": [11, 24, 26, 27, 33, 36, 37, 38, 40, 45, 46, 52, 54, 57, 67, 68, 68, 83, 91, 95, 103, 112, 119, 128, 136, 160, 161, 170, 171, 173, 180, 187, 198, 200, 216, 235, 236, 239, 239, 272, 277, 281, 282, 284, 315, 318, 335, 344, 347, 350, 352, 368, 370, 375, 376, 381, 390, 483, 517, 536], "q = (1/2, 1/2, 0)": [21, 25, 25, 29, 33, 35, 38, 40, 43, 44, 46, 46, 50, 53, 65, 69, 75, 80, 91, 95, 99, 110, 120, 126, 139, 153, 163, 163, 173, 174, 182, 184, 194, 196, 218, 228, 234, 242, 247, 253, 270, 280, 286, 292, 313, 315, 335, 341, 344, 349, 355, 368, 376, 380, 384, 386, 400, 466, 518, 536], "q = (0, 0, 1/2)": [25, 25, 31, 31, 38, 38, 42, 42, 44, 44, 46, 46, 49, 49, 66, 66, 78, 78, 92, 92, 105, 105, 124, 124, 156, 156, 168, 168, 182, 182, 190, 190, 207, 207, 225, 225, 231, 231, 257, 257, 275, 275, 282, 282, 319, 319, 338, 338, 348, 348, 356, 356, 375, 375, 377, 377, 427, 427, 530, 530], "q = (1, 0, 1/2)": [26, 26, 28, 28, 33, 33, 40, 40, 46, 46, 48, 48, 57, 57, 66, 66, 70, 70, 86, 86, 110, 110, 123, 123, 157, 157, 163, 163, 178, 178, 183, 183, 200, 200, 218, 218, 242, 242, 250, 250, 269, 269, 291, 291, 315, 315, 345, 345, 346, 346, 363, 363, 368, 368, 380, 380, 428, 428, 530, 530], "q = (1/2, 1/2, 1/2)": [29, 31, 33, 35, 38, 38, 38, 39, 40, 42, 48, 51, 54, 54, 63, 68, 72, 75, 88, 91, 102, 107, 121, 129, 157, 157, 160, 166, 176, 177, 182, 188, 197, 212, 214, 217, 231, 240, 245, 255, 274, 277, 282, 285, 316, 316, 336, 337, 345, 353, 361, 362, 376, 377, 390, 406, 409, 417, 529, 531]}, "dispersion_cm-1": {"(ζ, 0, 0)": {"ζ = 0": [0, 0, 0, 29, 34, 36, 36, 38, 40, 47, 48, 50, 50, 61, 63, 65, 69, 76, 93, 98, 100, 110, 117, 125, 141, 160, 162, 169, 170, 173, 180, 183, 188, 206, 224, 229, 231, 237, 245, 249, 276, 276, 289, 289, 306, 317, 335, 337, 342, 351, 351, 370, 371, 374, 377, 380, 403, 492, 519, 535], "ζ = 1/2*": [9, 18, 26, 32, 32, 37, 37, 40, 40, 44, 44, 50, 53, 57, 66, 67, 69, 79, 91, 98, 103, 110, 117, 126, 139, 160, 161, 170, 171, 173, 181, 187, 190, 203, 218, 232, 233, 238, 244, 261, 274, 277, 287, 290, 311, 319, 335, 338, 344, 349, 352, 369, 370, 373, 377, 384, 396, 486, 519, 536], "ζ = 1": [11, 24, 26, 27, 33, 36, 37, 38, 40, 45, 46, 52, 54, 57, 67, 68, 68, 83, 91, 95, 103, 112, 119, 128, 136, 160, 161, 170, 171, 173, 180, 187, 198, 200, 216, 235, 236, 239, 239, 272, 277, 281, 282, 284, 315, 318, 335, 344, 347, 350, 352, 368, 370, 375, 376, 381, 390, 483, 517, 536]}, "(0, ζ, 0)": {"ζ = 0": [0, 0, 0, 29, 34, 36, 36, 38, 40, 43, 47, 48, 51, 53, 63, 69, 76, 93, 93, 93, 102, 102, 113, 125, 141, 160, 162, 169, 171, 173, 183, 187, 188, 195, 224, 229, 230, 245, 247, 249, 273, 277, 286, 289, 306, 318, 335, 337, 347, 351, 351, 370, 374, 377, 380, 386, 403, 474, 519, 535], "ζ = 1/2*": [4, 26, 27, 32, 35, 36, 41, 41, 41, 44, 45, 50, 50, 53, 59, 70, 79, 79, 91, 94, 99, 110, 121, 127, 138, 153, 162, 167, 170, 176, 183, 183, 193, 197, 219, 227, 235, 239, 246, 256, 273, 280, 283, 291, 311, 317, 335, 339, 342, 354, 355, 364, 370, 375, 382, 391, 429, 448, 517, 536], "ζ = 2/3": [-5, 26, 27, 32, 35, 35, 37, 40, 41, 43, 44, 50, 54, 54, 66, 67, 75, 82, 91, 95, 100, 112, 120, 127, 137, 155, 161, 169, 170, 174, 182, 184, 196, 198, 217, 229, 236, 238, 245, 262, 273, 281, 281, 291, 313, 316, 335, 341, 343, 354, 355, 363, 367, 378, 379, 390, 425, 451, 518, 536], "ζ = 1": [11, 24, 26, 27, 33, 36, 37, 38, 40, 45, 46, 52, 54, 57, 67, 68, 68, 83, 91, 95, 103, 112, 119, 128, 136, 160, 161, 170, 171, 173, 180, 187, 198, 200, 216, 235, 236, 239, 239, 272, 277, 281, 282, 284, 315, 318, 335, 344, 347, 350, 352, 368, 370, 375, 376, 381, 390, 483, 517, 536]}, "(0, 0, ζ)": {"ζ = 0": [0, 0, 0, 29, 34, 36, 36, 38, 40, 45, 47, 48, 50, 58, 61, 63, 69, 76, 93, 94, 100, 103, 125, 141, 150, 160, 169, 170, 173, 179, 180, 183, 188, 224, 228, 229, 231, 231, 245, 249, 276, 280, 287, 289, 306, 317, 335, 342, 351, 351, 357, 370, 371, 374, 377, 380, 403, 454, 519, 535], "ζ = 1/4*": [14, 16, 30, 33, 33, 39, 40, 40, 42, 44, 46, 48, 49, 57, 65, 66, 69, 72, 89, 93, 99, 112, 121, 135, 152, 158, 169, 170, 177, 179, 184, 186, 198, 216, 227, 227, 228, 234, 252, 252, 275, 277, 284, 287, 312, 320, 336, 340, 347, 353, 354, 364, 372, 376, 377, 379, 410, 445, 523, 534], "ζ = 1/2": [25, 25, 31, 31, 38, 38, 42, 42, 44, 44, 46, 46, 49, 49, 66, 66, 78, 78, 92, 92, 105, 105, 124, 124, 156, 156, 168, 168, 182, 182, 190, 190, 207, 207, 225, 225, 231, 231, 257, 257, 275, 275, 282, 282, 319, 319, 338, 338, 348, 348, 356, 356, 375, 375, 377, 377, 427, 427, 530, 530]}}, "density_of_states": {"bin_width_cm-1": 40, "percent_of_modes": [12, 18, 7, 6, 12, 7, 8, 7, 8, 9, 2, 1, 1, 3], "percent_imaginary": "<0.1"}, "mean_frequency_cm-1": null, "zero_point_energy_meV_per_atom": null, "vibrational_entropy_J_per_K_mol_atoms": null, "isochoric_heat_capacity_J_per_K_mol_atoms": null}, "ground_state": {"method": "r²SCAN", "program": "our DFT code", "energy_above_hull_meV_per_atom": 0, "magnetic_order": "none"}, "notes_on_the_results": {"notes": ["The force constants are from frozen waves at 6 distinct wavevectors, on a superlattice that is at least 13 Å across. One more wave was calculated, where the interpolation was imaginary.", "For the interpolation, each force constant, apart from the dipoles' part, which is summed by Ewald's method, is shared among its pair's periodic images, with weights that fall as the seventh power of their distance, and the shares are then adjusted to meet Born and Huang's conditions of rotational invariance and zero stress. That leaves the modes at the superlattice's own wavevectors as they were calculated.", "Calculated apart, the lowest mode is 5i cm⁻¹ at q = (0, 2/3, 0), where the interpolation gives 6i.", "It isn't settled whether any mode is imaginary. The lowest calculated mode is 5i cm⁻¹ at q = (0, 2/3, 0). That mode's stiffness is within the calculation's noise of zero. It has 46% of its kinetic energy on F, 34% on Tl and 19% on Pa. F moves furthest.", "The optical frequencies at Γ are without the shift of the longitudinal modes, which takes none above the highest.", "The sums over the modes don't count as values, since they need every mode to be real, which is in doubt. With every imaginary mode taken as a real one of the same size, the sums over the zone give a mean frequency of 199 cm⁻¹, a zero-point energy of 36.9 meV per atom, and at 298 K an entropy of 35.6 and a heat capacity of 22.5 J/(K·mol of atoms). The lowest gap in the spectrum runs from 295 to 306 cm⁻¹.", "The dispersion's lines are in the reciprocal axes of the conventional cell, and run from Γ up to the wave that doubles the primitive cell. A point with * is interpolated, which is least sure for the lowest branches, and can make a real mode imaginary, or an imaginary one real. At ζ = 0 the longitudinal modes have their shift for that direction. A mode with * that lies below the lowest calculated one may be the interpolation's own error. Here the interpolation may well make the lowest modes too soft."]}, "run_times": {"this_property": ["Our DFT code, r²SCAN single point, 2 runs (20 atoms): 22 s (48 k-points) and 39 s (4×4×4 k-mesh) on 4 vCPUs (Intel Xeon).", "Our DFT code, r²SCAN single point, 170 runs: from 8 s (20 atoms, 4×4×4 k-mesh) to 91 s (60 atoms, 16 k-points) on 16 vCPUs, summing to 75 min.", "Our DFT code, r²SCAN DFPT permittivity and Born charges with their ground state (20 atoms, 30 k-points, 288-point k-mesh for the field's response in a reduced basis): 12 min on 16 vCPUs (Intel Xeon).", "phonopy, phonon spectrum and thermal properties from given force constants (20 atoms): 10 s on 4 vCPUs (AMD EPYC).", "phonopy, phonon spectrum and thermal properties from given force constants (20 atoms): 78 s on 1 vCPU (Intel Xeon).", "phonopy, phonon density of states from given force constants (20 atoms): 28 s on 1 vCPU (Intel Xeon).", "phonopy, phonon dispersion from given force constants (20 atoms): 1 s on 1 vCPU (Intel Xeon).", "Together these used 23 vCPU-hours."]}}